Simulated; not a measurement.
{"series": "Loss of OSiMe3 from Mg(OSiMe3)Z as a radical, in the gas", "what_changes": "the ligand Z, which stays", "about": "These values are gathered from the members' own records, and the series may have further members that aren't given here. A pair of members is compared in the methods that have both. The methods disagree on it if two put it in opposite orders, each by more than any stated margin, and it's otherwise too close to tell if one is within that margin. Signs are counted likewise. A percentage is null where the mean size is within the margin. Agreement between methods doesn't show that they're right.", "quantities": [{"quantity": "the reaction's enthalpy at 298 K, in kJ/mol", "methods_and_checks": ["Single points, in Gaussian bases, on PBE0-D3(BJ) structures, with shared vibrational and spin–orbit terms. CCSD(T) is in a triple-zeta basis, with MP2's correction to quadruple zeta. A member may never have been made. The check that follows covers only the members that are marked as within it. On 36 measured main-group bond enthalpies (nearly all to H, halogens or alkyls, and none of them to Ga or In), ωB97M-V is off by a mean of 10 kJ/mol (3.1%), and passes the marks that were set beforehand."], "members": [{"member": "MgCp(OSiMe3) (Z = Cp)", "ωB97M-V": 488.9, "PBE0-D3(BJ)": 458.5, "r²SCAN-D4": 459.3, "ωB97M(2)": 476.7, "CCSD(T)": 496.1}, {"member": "MgCl(OSiMe3) (Z = Cl)", "ωB97M-V": 479.4, "PBE0-D3(BJ)": 450.4, "r²SCAN-D4": 451.7, "ωB97M(2)": 468.9, "CCSD(T)": 489.6}, {"member": "Mg(OSiMe3)2 (Z = OSiMe3, trimethylsiloxo)", "ωB97M-V": 481.2, "PBE0-D3(BJ)": 451.0, "r²SCAN-D4": 451.8, "ωB97M(2)": 468.6, "CCSD(T)": 491.3}], "agreement": {"margin": 4.0, "all methods": {"on_each_member's_sign": {"agree": 3, "disagree": 0}, "on_each_pair's_order": {"agree": 2, "disagree": 0, "too_close_to_tell": 1}}, "PBE0-D3(BJ) against ωB97M-V": {"on_each_member's_sign": {"agree": 3, "disagree": 0}, "on_each_pair's_order": {"agree": 2, "disagree": 0, "too_close_to_tell": 1}, "mean_difference": -29.9, "mean_absolute_difference_as_percent_of_the_mean_size": 6.2, "mean_absolute_difference_in_changes_between_members_as_percent_of_their_mean_size": 14.7}, "r²SCAN-D4 against ωB97M-V": {"on_each_member's_sign": {"agree": 3, "disagree": 0}, "on_each_pair's_order": {"agree": 2, "disagree": 0, "too_close_to_tell": 1}, "mean_difference": -28.9, "mean_absolute_difference_as_percent_of_the_mean_size": 6.0, "mean_absolute_difference_in_changes_between_members_as_percent_of_their_mean_size": 20.0}, "ωB97M(2) against ωB97M-V": {"on_each_member's_sign": {"agree": 3, "disagree": 0}, "on_each_pair's_order": {"agree": 2, "disagree": 0, "too_close_to_tell": 1}, "mean_difference": -11.8, "mean_absolute_difference_as_percent_of_the_mean_size": 2.4, "mean_absolute_difference_in_changes_between_members_as_percent_of_their_mean_size": 22.1}, "CCSD(T) against ωB97M-V": {"on_each_member's_sign": {"agree": 3, "disagree": 0}, "on_each_pair's_order": {"agree": 2, "disagree": 0, "too_close_to_tell": 1}, "mean_difference": 9.17, "mean_absolute_difference_as_percent_of_the_mean_size": 1.9, "mean_absolute_difference_in_changes_between_members_as_percent_of_their_mean_size": 31.6}}}, {"quantity": "the length of the bond that breaks, in Å", "methods_and_checks": ["Relaxed in PBE0-D3(BJ), in the DFT code. On 33 measured gas-phase bond lengths, PBE0-D3(BJ) is off by a mean of 0.009 Å (0.5%), and passes the marks that were set beforehand."], "members": [{"member": "MgCp(OSiMe3) (Z = Cp)", "PBE0-D3(BJ)": 1.79}, {"member": "MgCl(OSiMe3) (Z = Cl)", "PBE0-D3(BJ)": 1.775}, {"member": "Mg(OSiMe3)2 (Z = OSiMe3, trimethylsiloxo)", "PBE0-D3(BJ)": 1.78}]}]}